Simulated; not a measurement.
{"formula": "RbNaRu2O8", "space_group": "P2/c", "property": "Mössbauer parameters", "of": {"nucleus": "99Ru"}, "method": {"name": "r²SCAN", "program": "dft", "known_error": "In our tests its isomer shifts missed 11 measured ones by 0.06 mm/s on average, of a range of 1.9."}, "notes": ["The parameters are for atoms at rest. Velocities are for the γ ray of 89.4 keV. The coupling is eQVzz, for the excited level's tabulated quadrupole moment Q of +231 mb (Stone, IAEA, INDC(NDS)-0833, 2021).", "The hyperfine field rests on the calculated magnetic order, leaves out its orbital and dipolar parts, which can be as large, and isn't given as a value. In our tests on two oxides, with parallel spins, it was 0.9 and 2.9 times the measured one.", "The isomer shift is against Ru metal, from the density at the nucleus by a straight line that is fitted to the measured shifts of 11 sites. Four of those are complex ions, which we calculated in salts of our own choice. We haven't compared this nucleus's calculated couplings with measured ones.", "The gradients are those of the magnetic state, whose order, uneven filling of the orbitals or slight distortion can give a site a gradient or an asymmetry that the structure's symmetry forbids.", "The gradient at Ru depends on how its open d shell is filled, which spin–orbit coupling, left out here, can change. In our tests on four salts of Fe with nearly degenerate d orbitals, the splittings were mostly 1.6 to 3 times too large.", "The remaining notes are on the crystal's structure and ground state.", "r²SCAN can choose the wrong magnetic order, or give one to a crystal that really has none."], "caution": "The crystal's structure or ground state is in some doubt; see the notes after the results.", "structure": {"cell": {"a": 7.194, "b": 5.806, "c": 10.332, "beta": 113.3}, "sites": [["Rb", "2e", 0, 0.227, 0.25], ["Na", "2f", 0.5, 0.7552, 0.25], ["Ru", "4g", 0.3202, 0.2679, 0.0296], ["O", "4g", 0.2311, 0.4984, 0.0929], ["O", "4g", 0.2318, 0.2351, 0.8498], ["O", "4g", 0.2563, 0.0218, 0.0972], ["O", "4g", 0.4197, 0.2924, 0.4052]], "relaxed_in": "r²SCAN", "starting_structure": "a calculated one from the Alexandria database"}, "values": {"sites": {"Ru": {"isomer_shift_mm_per_s": 0.77, "quadrupole_coupling_mm_per_s": -0.85, "Vzz_1e21_V_per_m2": -10.9, "asymmetry": 0.42, "Vzz_axis": "at 54° to its shortest bond (to O)", "contact_hyperfine_field_T": null}}}, "ground_state": {"method": "r²SCAN", "program": "dft", "energy_above_hull_meV_per_atom": 33, "magnetic_order": "antiferromagnetic"}, "notes_on_the_results": {"notes": ["At Ru the calculation gives a contact hyperfine field of size 14.9 T.", "By Löwdin's projections, Ru's d orbitals hold 5.88 electrons, and dxy + dx²−y² − (dxz + dyz)/2 − dz² is −0.27, with z along the axis of Vzz. These counts move charge from anions to cations, so they compare only between sites with like neighbours, and to about 0.03 electron. A positive imbalance makes Vzz more positive, but uneven p orbitals, which aren't counted, often outweigh it.", "The remaining notes are on the crystal's structure and ground state.", "The crystal's relaxation began in space group C2/m with 12 atoms in the primitive cell, and didn't keep that symmetry.", "Against the structure on which the magnetic orders were first compared, the lowest one's relaxation strains the crystal by up to 4.2% and shifts atoms by up to 0.34 Å.", "Without a U, the gap in r²SCAN of a compound with moments on an open d shell can be several times too narrow.", "The ground state leaves out spin–orbit coupling, which is strong on Ru, and can change or remove the moments, and with them the order and any gap."]}, "run_times": {"this_property": ["r²SCAN single point with electric field gradients (48 atoms, 144 k-points, spin-polarised): 5.5 min on 16 vCPUs (Intel Xeon).", "r²SCAN single point (48 atoms, 144 k-points, spin-polarised): 9.4 min on 16 vCPUs (Intel Xeon).", "Together these used 4.0 vCPU-hours."]}}